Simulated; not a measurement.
{"formula": "ZnO", "space_group": "F-43m", "property": "doping limits", "method": {"name": "r²SCAN supercells of the charged native defects, at one k-point, corrected for their size, and set against HSE06's band edges", "program": "VASP 6.6.1, with our DFT code for the band edges and the permittivity, and pydefect 0.10.1 for the correction", "known_error": "Where two crystals' limits differed by 0.75 eV or more, the one with the lower value had reached the higher measured carrier density in 26 of 26 p-type pairs, mostly against three oxides, and 36 of 47 n-type ones, and in wide gaps the limits can be too hopeful by 0.7 eV or more."}, "notes": ["The limits are from vacancies of Zn and O; interstitial Zn and O; the antisites O on Zn and Zn on O. Net charges are in brackets, with any spin. With its electrons paired, each is taken at its usual charges, or, if it has none, at growing charges of both signs, up to one that is too great for it, and beyond 4 only as far as its ions' full charges lead. Unpaired electrons are tried where one of those states has a level for them. A listed state needn't be the defect's stable one anywhere in the gap, and at a high charge may include carriers that the host traps beside it. The supercell has 54 atoms, and its images lie 9.7 Å apart. There, at one mean-value k-point, away from Γ, VASP relaxed 28 defect structures with PBEsol, and then, with r²SCAN, each defect's best at each charge that it held. A relaxation stops, often at its first step in the second functional, once it is predicted to gain under 4 meV more in the first or 8 meV in the second, and that gain is counted. One that runs out of steps may have up to 50 meV left. The size correction (after Kumagai and Oba) uses a static permittivity of 9.3.", "A limit is the Fermi level at which the first of these native defects costs nothing, and says nothing of whether a dopant dissolves or is shallow.", "The remaining notes are on the crystal's structure and ground state.", "A real form can lie above another if it is made at high pressure or temperature. DFT can also misrank two forms, as r²SCAN puts rutile above anatase, and hcp Co above bcc.", "The gap of an oxide of Zn, Cd, In or tetravalent Sn in r²SCAN is often half the real one."], "caution": "Some of these results are doubtful; see the notes after them.", "structure": {"cell": {"a": 4.553}, "sites": [["Zn", "4a", 0, 0, 0], ["O", "4c", 0.25, 0.25, 0.25]], "relaxed_in": "r²SCAN", "starting_structure": "a calculated one from the Materials Project"}, "values": {"host_band_gap_eV": 2.4, "p_type_limit_above_valence_band_eV": -0.03, "n_type_limit_below_conduction_band_eV": -2.06, "growth_for_these_limits": "the best for each doping"}, "ground_state": {"method": "r²SCAN", "program": "our DFT code", "energy_above_hull_meV_per_atom": 9, "magnetic_order": "none"}, "notes_on_the_results": {"notes": ["Aligned by the mean electrostatic potential, HSE06's valence-band top lies 0.91 eV below r²SCAN's, and its conduction-band bottom 0.37 eV above r²SCAN's, whose gap is 1.13 eV with the supercell's settings. The chemical potentials are bounded by the crystal's competing phases, calculated in our DFT code with r²SCAN at 0 K, and by O₂ at 1000 K and 1 bar, with free energies from CODATA and the NIST-JANAF tables. Any lower form of its own formula is ignored.", "p-type limit: −0.03 eV, counted from the valence-band top into the gap, and so inside the band. Only with the Fermi level there would the O vacancy (2+) cost nothing. In a gap this wide, the error in that edge leaves it open whether p-type doping is hindered. This is in the growth that favours p-type doping most, with chemical potentials, counted from the elements at 0 K, of −2.15 eV for Zn and −1.10 eV for O, in equilibrium with O₂ gas at 1000 K and 1 bar.", "In that growth, with the Fermi level at the valence-band top, the formation energies, in the order in which the donors would pin it, are 0.05 eV for the O vacancy (2+), 0.62 eV for interstitial Zn (2+), 2.81 eV for Zn on O (4+), 2.65 eV for Zn on O (3+, spin 1/2), 3.00 eV for Zn on O (2+) and 5.07 eV for O on Zn (+, spin 1/2). Where a defect costs more at a greater charge, by these energies it never takes that charge with the Fermi level in the gap. Around the O vacancy (2+), its 4 nearest Zn (at first 1.97 Å away) move about 0.4 Å outwards.", "n-type limit: −2.06 eV, counted from the conduction-band bottom into the gap, and so inside the band. Only with the Fermi level there would the Zn vacancy (2−) cost nothing. This is in the growth that favours n-type doping most, with chemical potentials, counted from the elements at 0 K, of 0.00 eV for Zn and −3.25 eV for O, in equilibrium with elemental Zn.", "In that growth, with the Fermi level at the conduction-band bottom, the formation energies, in the order in which the acceptors would pin it, are 4.13 eV for the Zn vacancy (2−), 5.93 eV for interstitial O (2−), 9.35 eV for O on Zn (2−), 5.57 eV for interstitial O (−, spin 1/2), 5.74 eV for the Zn vacancy (−, spin 1/2) and 9.13 eV for O on Zn (−, spin 1/2). Where a defect costs more at a greater charge, by these energies it never takes that charge with the Fermi level in the gap. Around the Zn vacancy (2−), its 4 nearest O (at first 1.97 Å away) move about 0.1 Å outwards.", "HSE06 often falls short in a gap this wide. DD-RSH-CAM, a hybrid whose exact exchange follows the crystal's screening in r²SCAN, puts the band edges 3.7 eV apart, by our DFT code and without spin–orbit coupling. In oxides that is often 0.5 eV or more too wide. With its edges in place of HSE06's, the same defects would give a p-type limit of 1.12 eV and an n-type limit of −1.88 eV. In our tests on four oxides and nitrides, published n-type limits lay within about 0.2 eV of DD-RSH-CAM's, and three p-type ones between the two hybrids'.", "O on Zn (2+) is left out, since it doesn't hold that charge here, and takes electrons from the valence band or from distant atoms. O on Zn (4−), O on Zn (3−), Zn on O (2−) and Zn on O (−) are left out, since each doesn't hold that charge here, and gives electrons to the conduction band or to distant atoms. Whether a defect holds a charge was tested only in PBEsol or r²SCAN, so a state that is left out might be held with the Fermi level between r²SCAN's band edge and HSE06's. Both limits lie beyond r²SCAN's own band edges, so such a state could pin the Fermi level sooner. A hole or an electron in a wide orbital that is made of a band's own states is taken to move with that band's edge from r²SCAN to HSE06. The formation energies above include that change, which is 0.91 eV for the Zn vacancy (−, spin 1/2). Far inside a band, a charge state that wasn't calculated can form first. So may one that the defect doesn't hold at the band's edge. Such a limit can therefore be too hopeful, by up to about 1 eV.", "The remaining notes are on the crystal's structure and ground state.", "The crystal lies 9 meV per atom above another structure of this formula, a measured one (COD 2300450) in space group P6_3mc."]}, "run_times": {"this_property": ["Our DFT code, r²SCAN single point (2 atoms, 7×7×7 k-mesh): 4 s on 4 vCPUs (AMD EPYC).", "Our DFT code, HSE06 single point (2 atoms, 9×9×9 k-mesh): 6 s on 16 vCPUs (AMD EPYC).", "Our DFT code, r²SCAN single point with band energies (2 atoms, 9×9×9 k-mesh, bands at 4 k-points): 6 s on 4 vCPUs (Intel Xeon).", "Our DFT code, r²SCAN DFPT Γ-point phonons, permittivity and Born charges with their ground state (2 atoms, 10×10×10 k-mesh, further k-points of its own for the field's response): 13 s on 4 vCPUs (AMD EPYC).", "pydefect, finite-size charge corrections, 40 runs: 1 to 3 s each on 4 vCPUs, summing to 85 s.", "Our DFT code, r²SCAN DFPT permittivity and Born charges with their ground state (2 atoms, 10×10×10 k-mesh, further k-points of its own for the field's response): 15 s on 4 vCPUs (Intel Xeon Platinum 8488C).", "Our DFT code, RPA@r²SCAN dielectric matrix at one q-point with its ground state (2 atoms, 16 k-points, 212 empty bands, 150 eV screening cutoff): 2 s on 4 vCPUs (AMD EPYC).", "Our DFT code, DD-RSH-CAM single point (2 atoms, 9×9×9 k-mesh): 8 s on 16 vCPUs (AMD EPYC).", "Its runs, timed or not, include those on the perfect crystal, and any on an element, but not those behind its hull of competing phases."]}}